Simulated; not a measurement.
{"formula": "Pr4O3I4", "space_group": "Pmm2", "property": "band gap", "method": {"name": "HSE06, without phonons or spin–orbit coupling, but for the values that name the coupling", "program": "our DFT code", "known_error": "In our tests on six semiconductors with 4f electrons in the core, HSE06's gap was narrower than the measured one, mostly an edge of absorption, by 0.35 eV on average and by up to 0.6."}, "notes": ["HSE06's band edges were sought on its k-mesh, at points where the ground state's bands lie at or near their edges, and where its own levels pointed to a narrower gap. So a place that symmetry doesn't fix is usually taken from those bands, and is only rough.", "Real 4f levels can lie within the gap, and absorb light below it.", "Coordinates of k are in the reciprocal axes of the conventional cell.", "The remaining notes are on the crystal's structure and ground state.", "Pr is calculated as trivalent, with its 4f electrons held in the core, so their moment and levels are left out. Its PAW file is pslibrary's, regenerated with an added f projector that was set by agreement with VASP.", "Pr's filled 4f level can really lie above the anions' bands, and narrow the gap greatly. Pr₂O₃'s measured optical gap is 3.9 eV (quoted by Boust et al., arXiv:2110.00400), while in our test HSE06 gave 5.3 with Pr's 4f shell frozen.", "The ground state's values with spin–orbit coupling are our DFT code's without it, plus the changes that VASP finds in r²SCAN, since our DFT code can't add it with our PAW files that hold 4f electrons in the core."], "caution": "Some of these results are doubtful; see the notes after them.", "structure": {"cell": {"a": 4.078, "b": 8.181, "c": 9.162}, "sites": [["Pr", "1a", 0, 0, 0], ["Pr", "1b", 0, 0.5, 0.0055], ["Pr", "2h", 0.5, 0.2467, 0.7385], ["O", "1c", 0.5, 0, 0.8721], ["O", "2g", 0, 0.2553, 0.8708], ["I", "1a", 0, 0, 0.5355], ["I", "1b", 0, 0.5, 0.5463], ["I", "2h", 0.5, 0.2511, 0.2024]], "relaxed_in": "r²SCAN+rVV10", "starting_structure": "a calculated one from the Open Quantum Materials Database"}, "values": {"band_gap_eV": 1.27, "gap_type": "indirect", "valence_top_at": "zone-boundary point k = (0.5, 0, 0)", "conduction_bottom_at": "Γ", "least_direct_gap_eV": 1.66, "least_direct_gap_at": "near k = (0.37, 0, 0)", "band_gap_with_spin_orbit_eV": 1.27, "least_direct_gap_with_spin_orbit_eV": 1.61}, "ground_state": {"method": "r²SCAN+rVV10", "program": "our DFT code", "energy_above_hull_meV_per_atom": 0, "band_gap_eV": 0.91, "band_gap_with_spin_orbit_eV": 0.91, "magnetic_order_without_4f_moments": "none"}, "notes_on_the_results": {"notes": ["Spin–orbit coupling doesn't change the gap in VASP's r²SCAN on this structure, and so is taken not to change HSE06's. That is only an estimate. The least direct gap with it is estimated in the same way. The coupling can't be added in our DFT code, since our PAW files with 4f electrons in the core are only scalar-relativistic."]}, "run_times": {"this_property": ["Our DFT code, HSE06 single point with band energies (11 atoms, 72 k-points, bands at 9 k-points): 11 min on 16 vCPUs (Intel Xeon)."]}}